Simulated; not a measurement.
{"material": "amorphous Sc₂Zr₂O₇ on monolayer WSe₂", "family": "amorphous insulators on monolayer channels", "design": {"channel": "WSe2", "host": "Sc", "guest": "Zr", "share": 0.5, "nitrogen": 0}, "what": "one periodic stack of amorphous Sc₂Zr₂O₇ and monolayer WSe₂, with two interfaces", "formula": "Sc22W12Zr22H8O81Se24", "method": "A stack is periodic, with one perfect trigonal prismatic sheet of 12 formula units between the two faces of a film of the insulator. The film was melted and quenched alone by the learned potential PET-MAD, with every mass set to 25 u, and four hydrogens on each face, which extra anions balance (two H₂O in an oxide). Restraints kept it within 21 Å, the anions apart, and each hydrogen on an anion near its face. That potential, with D3's dispersion, laid the sheet on the film and set the stack's height. Then r²SCAN+rVV10 relaxed its atoms for up to about eight steps at Γ, and r²SCAN at one other k-point lined up the sheet and the film's middle by the potentials at their atoms. The insulator's edges are medians over 6 cells of the glass alone, which PET-MAD quenched and r²SCAN relaxed. They are from PBE0 with 1/ε∞ of exact exchange, in one snapshot of PET-MAD's zero-point and 300 K vibrations. The sheet is cut from the 2H crystal, as r²SCAN+rVV10 relaxes that. Its edges are the free sheet's in HSE06, each moved as spin–orbit coupling moves r²SCAN's. The code is our DFT code, but for the crystal, the spin–orbit shifts and the glass's ε∞, which are VASP's.", "check_against_measurements": {"summary": "This method failed its check, against 20 barriers for holes by photoemission on MoS₂ and WS₂ of one or more layers. A change of insulator was 1.31 eV off (root mean square), where 0.5 was allowed and predicting no change gives 1.28. The values were 1.0 eV off, and the worst, one each of TiO₂ and ZnO, 2.5 eV. Three changes of channel on silica were 0.95 eV off, against 0.57. Six conduction edges by internal photoemission were from 0.4 eV too low to 1.4 eV too high. These figures are from before hydrogen was tethered to the anions in the melt. The channel's gap, which the barrier for electrons subtracts, is unchecked, as are the density, the permittivity and the bonds.", "properties": {}}, "caveats": ["The barriers rest on the dipoles of the film's faces, which the potential and the assumed amount of hydrogen set, and the standard errors leave that out. The potential feels no long-range field, and nothing keeps a film unpolarised. So a stack's barriers are for the film's middle, between faces whose own can differ by 2 eV. An insulator that is grown on a sheet may meet it quite differently, and its screening of the sheet's gap isn't included.", "A stack has a gap if r²SCAN gives it over 0.3 eV at its one k-point. The others are averaged in, and the mean is unsound if they are the majority.", "By our own rule, a cell is partly crystallised if its cations' strongest Bragg peak is over half a perfect crystal's. Glassy ones have 0.15 to 0.4 of it, and some lie between.", "The hybrid's gaps of these glasses can miss those of real films by about 2 eV either way. Silica's is 9.9 eV against a measured 8.9 (Afanas'ev and Stesmans, 2000).", "The quick quench leaves defects in some films, such as molecules of water, or silicon with under four anions."], "this_stack": {"electron_barrier_ev": 1.297, "hole_barrier_ev": 2.737, "r2scan_gap_at_one_k_point_ev": 2.178}, "mean_of_all_stacks": {"electron_barrier_ev": 1.65, "hole_barrier_ev": 2.384, "percent_with_a_gap": 100.0}, "partly_crystallised": false, "strongest_bragg_peak_of_the_cations": 0.44, "closest_pair_across_without_hydrogen": {"atoms": "Se–O", "angstrom": 2.83}, "hydrogens_on_no_anion": 0, "oxygens_with_two_or_more_hydrogens": 0, "quench_ps": 14.1, "structure_from_learned_potential": {"lattice_angstrom": [[11.424, 0.0, 0.0], [-5.712, 9.894, 0.0], [0.0, 0.0, 23.098]], "sites_fractional": [["W", 0.1632, 0.6849, 0.0753], ["Se", 0.8281, 0.3513, 0.0064], ["Se", 0.8303, 0.3519, 0.1481], ["W", 0.3303, 0.0185, 0.0757], ["Se", 0.9952, 0.6838, 0.0035], ["Se", 0.9976, 0.6874, 0.147], ["W", 0.163, 0.1854, 0.0761], ["Se", 0.8281, 0.8506, 0.0031], ["Se", 0.8288, 0.8502, 0.1465], ["W", 0.3295, 0.519, 0.0764], ["Se", 0.9962, 0.1853, 0.0039], ["Se", 0.9955, 0.1851, 0.147], ["W", 0.4964, 0.8514, 0.0756], ["Se", 0.1631, 0.5178, 0.0034], ["Se", 0.1631, 0.5194, 0.1483], ["W", 0.4962, 0.3513, 0.077], ["Se", 0.164, 0.0198, 0.0035], ["Se", 0.1625, 0.0174, 0.1468], ["W", 0.6615, 0.6836, 0.0755], ["Se", 0.33, 0.3526, 0.0054], ["Se", 0.3287, 0.3513, 0.1486], ["W", 0.8285, 0.0174, 0.0755], ["Se", 0.4955, 0.6844, 0.0038], ["Se", 0.4966, 0.6855, 0.1481], ["W", 0.6619, 0.1829, 0.0773], ["Se", 0.3302, 0.8519, 0.003], ["Se", 0.3295, 0.852, 0.1471], ["W", 0.8294, 0.5193, 0.0767], ["Se", 0.498, 0.1853, 0.0056], ["Se", 0.4951, 0.1838, 0.149], ["W", 0.9958, 0.8515, 0.0748], ["Se", 0.6621, 0.5164, 0.0042], ["Se", 0.6628, 0.5188, 0.1487], ["W", 0.9975, 0.3527, 0.0762], ["Se", 0.6627, 0.0186, 0.0038], ["Se", 0.663, 0.0164, 0.1483], ["Sc", 0.4479, 0.8113, 0.351], ["O", 0.4392, 0.2871, 0.9001], ["O", 0.6769, 0.6119, 0.4157], ["Zr", 0.0191, 0.2511, 0.5126], ["O", 0.8528, 0.721, 0.2892], ["O", 0.6183, 0.9974, 0.3453], ["O", 0.4337, 0.4984, 0.5576], ["O", 0.5165, 0.4094, 0.4824], ["Zr", 0.5553, 0.1822, 0.6061], ["Sc", 0.4618, 0.8605, 0.6998], ["O", 0.9082, 0.0722, 0.4641], ["Sc", 0.4442, 0.041, 0.4729], ["O", 0.2515, 0.6709, 0.389], ["O", 0.1953, 0.9053, 0.7132], ["O", 0.9757, 0.8738, 0.5081], ["Sc", 0.1827, 0.2265, 0.7674], ["O", 0.0626, 0.7519, 0.6036], ["Zr", 0.347, 0.2862, 0.5306], ["O", 0.3676, 0.9297, 0.3935], ["O", 0.4578, 0.9926, 0.7588], ["O", 0.5828, 0.7786, 0.4152], ["Sc", 0.4864, 0.8545, 0.5529], ["Zr", 0.7602, 0.5407, 0.7065], ["Zr", 0.0211, 0.8535, 0.6699], ["O", 0.1883, 0.2102, 0.4722], ["O", 0.0921, 0.3465, 0.7369], ["O", 0.7443, 0.2331, 0.6363], ["Zr", 0.8685, 0.0447, 0.7587], ["O", 0.0092, 0.5987, 0.364], ["Zr", 0.2104, 0.3184, 0.3837], ["Sc", 0.4233, 0.9492, 0.8443], ["Zr", 0.91, 0.3359, 0.692], ["Sc", 0.8683, 0.6867, 0.4675], ["O", 0.8789, 0.3455, 0.8737], ["Zr", 0.3256, 0.0931, 0.3568], ["O", 0.9453, 0.6931, 0.7338], ["O", 0.7737, 0.8774, 0.8046], ["O", 0.5525, 0.1516, 0.8597], ["Zr", 0.5833, 0.7506, 0.8207], ["O", 0.4639, 0.1289, 0.3002], ["O", 0.1714, 0.9102, 0.3249], ["Sc", 0.9841, 0.541, 0.5708], ["O", 0.5264, 0.715, 0.3052], ["Zr", 0.8372, 0.5119, 0.3123], ["O", 0.1111, 0.5424, 0.8], ["O", 0.3313, 0.8803, 0.5283], ["O", 0.6844, 0.4366, 0.8464], ["O", 0.2995, 0.7499, 0.2811], ["O", 0.6062, 0.2071, 0.5222], ["O", 0.2723, 0.7145, 0.7217], ["O", 0.7983, 0.4014, 0.7406], ["Sc", 0.6692, 0.5125, 0.5705], ["Zr", 0.1386, 0.5658, 0.3105], ["Sc", 0.6219, 0.7464, 0.6578], ["Sc", 0.725, 0.2902, 0.8172], ["O", 0.3731, 0.2996, 0.3602], ["Zr", 0.3499, 0.0876, 0.7348], ["O", 0.988, 0.0072, 0.2471], ["O", 0.5851, 0.9729, 0.4826], ["O", 0.766, 0.193, 0.4141], ["O", 0.4308, 0.7241, 0.628], ["Sc", 0.2332, 0.5651, 0.4602], ["O", 0.1825, 0.303, 0.576], ["O", 0.6192, 0.5675, 0.6526], ["O", 0.5184, 0.9912, 0.6244], ["O", 0.8285, 0.8045, 0.6473], ["O", 0.3278, 0.1879, 0.7989], ["Zr", 0.5311, 0.6125, 0.4769], ["Sc", 0.0795, 0.1535, 0.6405], ["Zr", 0.4784, 0.4081, 0.8288], ["O", 0.5664, 0.4438, 0.7483], ["O", 0.1222, 0.1073, 0.3632], ["O", 0.2614, 0.2054, 0.6888], ["Sc", 0.2692, 0.5358, 0.7436], ["Sc", 0.8544, 0.8892, 0.5661], ["Zr", 0.1333, 0.7195, 0.7707], ["O", 0.806, 0.5061, 0.6286], ["O", 0.8155, 0.5123, 0.5141], ["O", 0.1662, 0.4086, 0.3202], ["O", 0.6786, 0.9353, 0.6994], ["O", 0.7171, 0.688, 0.5261], ["Sc", 0.5587, 0.4, 0.3971], ["O", 0.9728, 0.8135, 0.3997], ["O", 0.0958, 0.3706, 0.4395], ["Zr", 0.2971, 0.5362, 0.5948], ["O", 0.4938, 0.7016, 0.7425], ["O", 0.0193, 0.0251, 0.7195], ["O", 0.5005, 0.2162, 0.6873], ["O", 0.2167, 0.9856, 0.4487], ["O", 0.0211, 0.1601, 0.8198], ["O", 0.3601, 0.4945, 0.4281], ["O", 0.0441, 0.4795, 0.644], ["Sc", 0.0195, 0.337, 0.8206], ["O", 0.9212, 0.0921, 0.5772], ["O", 0.8352, 0.2106, 0.7784], ["O", 0.5551, 0.5901, 0.8625], ["O", 0.9025, 0.3299, 0.528], ["O", 0.8221, 0.9176, 0.3606], ["O", 0.7522, 0.3226, 0.2856], ["Zr", 0.6399, 0.1882, 0.344], ["Sc", 0.046, 0.0114, 0.4406], ["O", 0.9904, 0.5358, 0.2592], ["O", 0.1518, 0.5277, 0.5411], ["Zr", 0.6764, 0.7244, 0.3449], ["O", 0.6292, 0.5046, 0.3132], ["O", 0.5021, 0.8403, 0.8614], ["Sc", 0.765, 0.3262, 0.473], ["O", 0.9112, 0.1579, 0.6777], ["O", 0.0739, 0.7146, 0.4832], ["Sc", 0.4457, 0.3815, 0.6744], ["O", 0.0849, 0.9932, 0.6047], ["O", 0.3251, 0.47, 0.6727], ["O", 0.3388, 0.1068, 0.5484], ["O", 0.6713, 0.8728, 0.5839], ["O", 0.4044, 0.6771, 0.5106], ["O", 0.7411, 0.4068, 0.3899], ["O", 0.3081, 0.4163, 0.8016], ["O", 0.2256, 0.8465, 0.8327], ["Zr", 0.1646, 0.8972, 0.5404], ["Zr", 0.1534, 0.7947, 0.4019], ["Zr", 0.7251, 0.9985, 0.4196], ["O", 0.5041, 0.335, 0.5963], ["Sc", 0.9985, 0.924, 0.3184], ["O", 0.5061, 0.1939, 0.4105], ["Sc", 0.7461, 0.0565, 0.6265], ["H", 0.2739, 0.8167, 0.2715], ["H", 0.836, 0.7258, 0.2483], ["H", 0.5644, 0.4594, 0.2827], ["H", 0.9608, 0.0742, 0.2481], ["H", 0.8778, 0.3745, 0.913], ["H", 0.5143, 0.2031, 0.8799], ["H", 0.7156, 0.4804, 0.8833], ["H", 0.3467, 0.214, 0.9025]]}, "structure_after_r2scan": {"lattice_angstrom": [[11.424, 0.0, 0.0], [-5.712, 9.894, 0.0], [0.0, 0.0, 23.098]], "sites_fractional": [["W", 0.1951, 0.7257, 0.0761], ["Se", 0.8617, 0.3936, 0.0065], ["Se", 0.8619, 0.3914, 0.1487], ["W", 0.3629, 0.0604, 0.0757], ["Se", 0.0285, 0.7253, 0.0037], ["Se", 0.0303, 0.7283, 0.1489], ["W", 0.1959, 0.2259, 0.0762], ["Se", 0.8617, 0.8921, 0.003], ["Se", 0.8596, 0.8896, 0.1469], ["W", 0.3625, 0.56, 0.0764], ["Se", 0.0293, 0.2264, 0.0038], ["Se", 0.0286, 0.2258, 0.1479], ["W", 0.5299, 0.8923, 0.0756], ["Se", 0.1957, 0.5592, 0.0037], ["Se", 0.196, 0.5597, 0.1489], ["W", 0.5289, 0.3914, 0.0767], ["Se", 0.1956, 0.0596, 0.0035], ["Se", 0.196, 0.0589, 0.1483], ["W", 0.6938, 0.7246, 0.0749], ["Se", 0.3631, 0.3939, 0.0046], ["Se", 0.3621, 0.3925, 0.1489], ["W", 0.8616, 0.0585, 0.0758], ["Se", 0.5277, 0.7251, 0.0029], ["Se", 0.5296, 0.7264, 0.1484], ["W", 0.6948, 0.2238, 0.0772], ["Se", 0.3624, 0.8928, 0.0033], ["Se", 0.3632, 0.8937, 0.1476], ["W", 0.8631, 0.5609, 0.0772], ["Se", 0.5319, 0.2267, 0.0049], ["Se", 0.5284, 0.2247, 0.1495], ["W", 0.029, 0.8926, 0.0756], ["Se", 0.6955, 0.5572, 0.0039], ["Se", 0.6952, 0.5598, 0.1488], ["W", 0.03, 0.3932, 0.0765], ["Se", 0.6959, 0.0595, 0.0034], ["Se", 0.6955, 0.0573, 0.1491], ["Sc", 0.437, 0.8086, 0.3503], ["O", 0.4075, 0.2585, 0.9005], ["O", 0.6657, 0.6083, 0.4157], ["Zr", 0.0105, 0.2424, 0.5134], ["O", 0.84, 0.7224, 0.2868], ["O", 0.6076, 0.9941, 0.3454], ["O", 0.4336, 0.5003, 0.5584], ["O", 0.5118, 0.4074, 0.4836], ["Zr", 0.5923, 0.2074, 0.6121], ["Sc", 0.4603, 0.8475, 0.702], ["O", 0.8923, 0.0637, 0.4664], ["Sc", 0.4333, 0.0409, 0.4753], ["O", 0.2431, 0.6659, 0.3878], ["O", 0.1846, 0.8783, 0.7091], ["O", 0.9625, 0.8659, 0.5052], ["Sc", 0.1771, 0.1977, 0.7697], ["O", 0.0345, 0.7286, 0.5994], ["Zr", 0.3338, 0.2792, 0.5285], ["O", 0.3562, 0.926, 0.3934], ["O", 0.446, 0.9788, 0.7573], ["O", 0.573, 0.7764, 0.4164], ["Sc", 0.48, 0.857, 0.555], ["Zr", 0.7404, 0.5015, 0.7054], ["Zr", 0.0078, 0.8328, 0.6675], ["O", 0.168, 0.2028, 0.4711], ["O", 0.0952, 0.3159, 0.7368], ["O", 0.7665, 0.2265, 0.6422], ["Zr", 0.8658, 0.021, 0.761], ["O", 0.9998, 0.5915, 0.3629], ["Zr", 0.1976, 0.3133, 0.3848], ["Sc", 0.4012, 0.9237, 0.8413], ["Zr", 0.9211, 0.323, 0.702], ["Sc", 0.8574, 0.6779, 0.4658], ["O", 0.8765, 0.3232, 0.8768], ["Zr", 0.3137, 0.0885, 0.3576], ["O", 0.926, 0.6626, 0.7257], ["O", 0.7677, 0.8529, 0.8055], ["O", 0.5429, 0.1225, 0.8628], ["Zr", 0.5763, 0.7281, 0.8198], ["O", 0.4543, 0.1267, 0.3013], ["O", 0.161, 0.9091, 0.3228], ["Sc", 0.9666, 0.517, 0.5738], ["O", 0.5182, 0.7112, 0.307], ["Zr", 0.8283, 0.5099, 0.3112], ["O", 0.0747, 0.4982, 0.7868], ["O", 0.321, 0.8779, 0.5314], ["O", 0.672, 0.4047, 0.8512], ["O", 0.2908, 0.7472, 0.2804], ["O", 0.597, 0.2063, 0.5251], ["O", 0.2742, 0.695, 0.7277], ["O", 0.7843, 0.3712, 0.744], ["Sc", 0.645, 0.4953, 0.5654], ["Zr", 0.1297, 0.5618, 0.3087], ["Sc", 0.6146, 0.7308, 0.6572], ["Sc", 0.7185, 0.263, 0.821], ["O", 0.3619, 0.2952, 0.3633], ["Zr", 0.3426, 0.0707, 0.7259], ["O", 0.0007, 0.0302, 0.2475], ["O", 0.5728, 0.9717, 0.4833], ["O", 0.7561, 0.1896, 0.4139], ["O", 0.4234, 0.7218, 0.6292], ["Sc", 0.219, 0.563, 0.4611], ["O", 0.1758, 0.2966, 0.5765], ["O", 0.6158, 0.5544, 0.6513], ["O", 0.5302, 0.002, 0.6255], ["O", 0.8207, 0.8043, 0.6459], ["O", 0.3268, 0.159, 0.795], ["Zr", 0.5203, 0.6119, 0.4769], ["Sc", 0.0749, 0.1404, 0.6415], ["Zr", 0.472, 0.3872, 0.8319], ["O", 0.5598, 0.4336, 0.75], ["O", 0.1104, 0.1041, 0.3626], ["O", 0.257, 0.1916, 0.6878], ["Sc", 0.2638, 0.5118, 0.7438], ["Sc", 0.8423, 0.8798, 0.5641], ["Zr", 0.1174, 0.6916, 0.7645], ["O", 0.7529, 0.4393, 0.6245], ["O", 0.8068, 0.5065, 0.5137], ["O", 0.1541, 0.4031, 0.3209], ["O", 0.6705, 0.9175, 0.7021], ["O", 0.7069, 0.6802, 0.5253], ["Sc", 0.5494, 0.3969, 0.3975], ["O", 0.9572, 0.8039, 0.3962], ["O", 0.0834, 0.368, 0.4412], ["Zr", 0.2943, 0.5352, 0.5935], ["O", 0.4932, 0.6792, 0.7408], ["O", 0.0191, 0.0049, 0.7222], ["O", 0.5059, 0.2171, 0.6883], ["O", 0.1988, 0.9765, 0.4447], ["O", 0.0176, 0.1355, 0.8225], ["O", 0.3472, 0.4886, 0.4314], ["O", 0.0313, 0.4744, 0.6507], ["Sc", 0.0159, 0.3104, 0.8253], ["O", 0.9177, 0.0843, 0.5788], ["O", 0.8349, 0.1882, 0.7835], ["O", 0.5456, 0.5684, 0.8643], ["O", 0.8908, 0.3218, 0.5288], ["O", 0.8155, 0.9174, 0.3623], ["O", 0.7431, 0.3214, 0.2852], ["Zr", 0.6305, 0.1854, 0.3435], ["Sc", 0.0263, 0.0013, 0.4375], ["O", 0.9824, 0.5379, 0.258], ["O", 0.1398, 0.5199, 0.5439], ["Zr", 0.6703, 0.7227, 0.3454], ["O", 0.6196, 0.5016, 0.3135], ["O", 0.4868, 0.8189, 0.8527], ["Sc", 0.7541, 0.3208, 0.4727], ["O", 0.9092, 0.1358, 0.6823], ["O", 0.0672, 0.711, 0.4791], ["Sc", 0.4369, 0.3714, 0.6737], ["O", 0.0804, 0.9794, 0.6047], ["O", 0.3208, 0.4623, 0.6705], ["O", 0.3132, 0.0988, 0.5365], ["O", 0.6611, 0.8638, 0.5831], ["O", 0.3919, 0.6743, 0.5127], ["O", 0.7326, 0.4053, 0.3897], ["O", 0.3014, 0.3925, 0.8029], ["O", 0.2028, 0.8052, 0.8302], ["Zr", 0.1499, 0.8873, 0.5368], ["Zr", 0.1422, 0.79, 0.3982], ["Zr", 0.7128, 0.9945, 0.42], ["O", 0.481, 0.3169, 0.5956], ["Sc", 0.9899, 0.9247, 0.3147], ["O", 0.4986, 0.191, 0.4116], ["Sc", 0.7444, 0.0433, 0.6306], ["H", 0.2706, 0.8141, 0.2652], ["H", 0.8171, 0.7184, 0.2461], ["H", 0.555, 0.4602, 0.2825], ["H", 0.0064, 0.1169, 0.2497], ["H", 0.8851, 0.3725, 0.9122], ["H", 0.5057, 0.1721, 0.8835], ["H", 0.7085, 0.4565, 0.8862], ["H", 0.3176, 0.1812, 0.9011]]}, "definitions": "The barrier for holes is the channel's valence edge less the insulator's, and that for electrons is the insulator's conduction edge less the channel's. By our own rule, the glass's valence edge passes over one filled level for every 20 anions, which in oxides usually puts it 0.2 to 0.7 eV under the highest, and with nitrogen can put it further. Its conduction edge passes over up to as many empty levels that are spread over fewer than ten atoms.", "run_times": ["r²SCAN and HSE06 on the channel in our DFT code, 2 runs (3 to 12 atoms): 24 to 45 s each on 16 vCPUs (AMD EPYC, Intel Xeon).", "melt, quench and vibrations of the glass with PET-MAD, 6 runs (99 atoms): 992 to 1,340 s each on 4 vCPUs (Intel Xeon).", "r²SCAN relaxation of the glass in our DFT code, 6 runs (99 atoms): 78 to 622 s each on 16 vCPUs (AMD EPYC, Intel Xeon).", "levels of the glass in our DFT code, once with HSE06 and twice with dielectric-dependent PBE0, 6 runs (99 atoms): 232 to 508 s each on 16 vCPUs (AMD EPYC, Intel Xeon).", "melt and quench of the film with PET-MAD, 16 runs (133 atoms): 1,274 to 2,651 s each on 4 vCPUs (AMD EPYC, Intel Xeon).", "relaxation of the sheet on the film with PET-MAD and D3, 16 runs (169 atoms): 392 to 756 s each on 4 vCPUs (AMD EPYC, Intel Xeon).", "r²SCAN+rVV10 relaxation of the stack in our DFT code, 16 runs (169 atoms): 79 to 287 s each on 16 vCPUs (AMD EPYC, Intel Xeon)."]}